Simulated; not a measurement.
{"formula": "In4Sn3O12", "space_group": "P1", "property": "point defect", "of": {"defect": "Cl on O's site", "site": ["O", "1a", 0.478, 0.6252, 0.1739]}, "method": {"name": "HSE06 supercell at one k-point, with the atoms held where r²SCAN left them after a search in PBEsol, and corrected for its size", "program": "VASP 6.6.1, with our DFT code for the band gap and the permittivities, and pydefect 0.10.1 for the correction", "known_error": "Twenty donors' levels were 0.13 eV from measured ones on average, but the eight deeper than 0.1 eV were 0.3 off and the worst 1.2."}, "notes": ["Only the nearest neighbours are listed, so longer bonds may be left out.", "The remaining notes are on the crystal's structure and ground state.", "The gap of an oxide of Zn, Cd, In or tetravalent Sn in r²SCAN is often half the real one."], "caution": "Some of these results are doubtful; see the notes after them.", "structure": {"cell": {"a": 6.184, "b": 6.242, "c": 6.273, "alpha": 99.47, "beta": 99.46, "gamma": 99.46}, "sites": [["In", "1a", 0, 0, 0], ["In", "1a", 0.0924, 0.5525, 0.2547], ["In", "1a", 0.5343, 0.2897, 0.18], ["In", "1a", 0.7058, 0.8153, 0.4666], ["Sn", "1a", 0.2558, 0.0831, 0.5444], ["Sn", "1a", 0.3968, 0.6902, 0.8627], ["Sn", "1a", 0.7922, 0.3746, 0.7243], ["O", "1a", 0.0781, 0.5859, 0.9063], ["O", "1a", 0.2159, 0.2647, 0.294], ["O", "1a", 0.3022, 0.7595, 0.5544], ["O", "1a", 0.3403, 0.0032, 0.9568], ["O", "1a", 0.4521, 0.373, 0.7511], ["O", "1a", 0.478, 0.6252, 0.1739], ["O", "1a", 0.574, 0.105, 0.4609], ["O", "1a", 0.7147, 0.7684, 0.8058], ["O", "1a", 0.8106, 0.2736, 0.0248], ["O", "1a", 0.8144, 0.4975, 0.4479], ["O", "1a", 0.9856, 0.1179, 0.6822], ["O", "1a", 0.9841, 0.8667, 0.2874]], "relaxed_in": "r²SCAN", "starting_structure": "a calculated one from the Materials Project"}, "values": {"host_band_gap_eV": 2.75, "stable_charges": [1, 0], "further_charges_may_be_stable": true, "transition_levels": [{"charges": "+1/0", "above_valence_band_eV": 2.75, "below_conduction_band_eV": 0.0, "kind": "shallow donor"}]}, "ground_state": {"method": "r²SCAN", "program": "our DFT code", "energy_above_hull_meV_per_atom": 40, "magnetic_order": "none"}, "notes_on_the_results": {"notes": ["Charges from +1 to −1 were calculated, in a supercell of 76 atoms whose images lie 9.5 Å apart. There, at one mean-value k-point, away from Γ, VASP relaxed ten defect structures with PBEsol, and then, with r²SCAN, the best at each charge that the defect held. A relaxation stops, often at its first step in the second functional, once it is predicted to gain under 4 meV more in the first or 8 meV in the second, and that gain is counted. One that runs out of steps may have up to 50 meV left. The size correction (after Kumagai and Oba) uses a static permittivity of 15.9 to 19.7 by axis. Of three sites it is on the one that is lowest at a charge of +1, by 0.37 and 0.37 eV in PBEsol. Its other charges were started only there, and on another site its levels may differ. Of the twelve sites that O has, only three were calculated.", "VASP then ran HSE06 on two of the defect's structures and on the perfect cell, with the atoms held. Those are the states that were stable in r²SCAN or might become so, and the hybrid hasn't tested any other charge. The valence-band top is the perfect cell's highest level, moved by r²SCAN's step from its k-point to the true top, and the gap of 2.7 eV is HSE06's by our DFT code. These values leave out spin–orbit coupling, which hardly changes the ground state's gap.", "As the Fermi level rises through the gap, the defect's charge goes from +1 to 0. (+1/0) is shallow: no deeper state of its electron was found, and a hydrogen-like model with a calculated band mass of 0.2 free-electron masses binds it by under 0.01 eV. No negative state was found to be stable in the gap.", "Counting from the valence-band top, the study from r²SCAN's energies, in the same gap, has (+1/0) shallow, under 0.01 eV from the conduction-band bottom by a hydrogen-like model.", "At a charge of +1, it has 1 Sn at 2.39 Å, 3 In at 2.43 to 2.77 Å and 4 O at 2.80 to 2.91 Å, where O had 1 Sn at 2.06 Å, 3 In at 2.16 to 2.50 Å and 4 O at 2.70 to 2.84 Å.", "In HSE06 some of the charge is in a band at a charge of 0, so that state is left out.", "At a charge of −1 the extra electrons spread widely from each of the search's usual starting structures that settled in PBEsol, whose conduction band lies too low. So four distorted starting structures were relaxed again at a k-point where that band lies 0.91 eV higher. None gave a settled structure with those electrons localised in the gap. A DX centre isn't ruled out.", "These further numbers aren't settled. A state at a charge of 0 isn't counted, since some of the charge is in a band. If it is counted, then by HSE06's own states, at +1 and 0, (+1/0) lies 0.92 eV inside the conduction band. The energy of so spread an electron depends on the cell. At its one k-point, the perfect crystal's lowest empty level lies 1.13 eV above the conduction-band bottom, and the electron gains up to 0.14 eV by exchange with itself.", "A shallow level's depth isn't the hybrid's own, since the model takes its mass and permittivity from the study in r²SCAN. HSE06 often makes so wide a gap too narrow, by a few tenths of an eV or, in the widest, by over 2 eV, so levels may lie further from one edge or both than is given, and one just inside the true gap may be missed.", "Another form of this crystal is 1 meV per atom lower, so this one may be unstable to a distortion that this supercell can't hold."]}, "run_times": {"this_property": ["Our DFT code, r²SCAN single point (19 atoms, 48 k-points): 17 s on 4 vCPUs (AMD EPYC).", "Our DFT code, HSE06 single point with band energies (19 atoms, 48 k-points, bands at 1 k-point): 2.6 min on 16 vCPUs (AMD EPYC).", "Our DFT code, r²SCAN single point with band energies (19 atoms, 100 k-points, bands at 4 k-points): 13 s on 16 vCPUs (AMD EPYC).", "Our DFT code, r²SCAN DFPT Γ-point phonons, permittivity and Born charges with their ground state (19 atoms, 75 k-points, further k-points of its own for the field's response): 5.1 min on 16 vCPUs (AMD EPYC).", "pydefect, finite-size charge corrections, 10 runs: 2 to 3 s each on 4 vCPUs, summing to 21 s.", "Its runs, timed or not, include those on the perfect crystal, and the semilocal search for the defect's structures."]}}